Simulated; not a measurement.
{"material": "amorphous Ga₀.₆Ge₀.₄O₁.₂₄N₀.₃₁ on GaN", "family": "amorphous insulators on GaN and silicon carbide", "design": {"channel": "GaN", "host": "Ga", "guest": "Ge", "share": 0.4, "nitrogen": 0.2}, "what": "one cell of amorphous Ga₀.₆Ge₀.₄O₁.₂₄N₀.₃₁", "formula": "Ga29Ge19N15O59", "method": "Quenched from the melt with the learned potential PET-MAD, which also gave the vibrations, and relaxed with its cell in r²SCAN (our DFT code). The gap with vibrations is from one snapshot, so its difference from the gap at rest is noisy. A gap is at Γ. It passes over one filled level for every 20 anions, and up to as many empty ones that are spread over fewer than ten atoms. The optical permittivity is from r²SCAN in VASP.", "check_against_measurements": {"summary": "Barriers for holes were compared with 18 photoemission values from three groups, mostly of simple oxides on GaN. A change of insulator within one group's values was 0.63 eV off, against 1.03 eV for predicting no change, but among the metal oxides alone it was hardly better than predicting no change. Barriers for electrons failed the same check (1.6 eV off, no better than no change), and oxynitrides, the interface's own dipole and the other properties are unchecked.", "properties": {"barrier for holes": {"bar": "missed, with an error in a change of 0.63 eV, where 0.5 was allowed and predicting no change gives 1.03", "least_change_taken_as_resolved": "0.65 eV"}}, "failed": {"barrier for electrons": "an error in a change of 1.63 eV, against a bar of 0.50 and 1.60 for predicting no change"}}, "known_limit": "Against 12 measured cases on GaN and SiC, ten of this method's conduction edges were within about 0.8 eV, as often high as low. MgO's was about 3 eV too low, and that of an oxide of Al and Ti 1.5 eV too high. So a change in the barrier for electrons between insulators was no better than predicting none.", "caveats": ["By our own rule, a cell is partly crystallised if its cations' strongest Bragg peak is over half a perfect crystal's. Glassy ones have 0.15 to 0.4 of it, and some lie between.", "The hybrid's gaps of these glasses can miss those of real films by about 2 eV either way. Silica's is 9.9 eV against a measured 8.9 (Afanas'ev and Stesmans, 2000), and MgO's barriers on GaN are 2.3 eV for holes and 0.1 for electrons, against a measured 1.2 and 2.8 (Supardan and colleagues, 2019)."], "quench_ps": 15.3, "partly_crystallised": false, "density_g_cm3": 4.402, "optical_permittivity_zz": 3.313, "gap_ev": {"r2scan": 2.47, "hse06": 3.516, "dielectric_dependent_pbe0": 4.74, "dielectric_dependent_pbe0_with_vibrations": 4.646}, "cations": {"Ga": {"anions_around": 4.241, "median_bond_angstrom": 1.887}, "Ge": {"anions_around": 4.053, "median_bond_angstrom": 1.793}}, "largest_force_left_ev_angstrom": 0.064, "structure_from_learned_potential": {"lattice_angstrom": [[11.982, 0.0, 0.0], [0.0, 11.982, 0.0], [0.0, 0.0, 11.982]], "sites_fractional": [["O", 0.8921, 0.6784, 0.7838], ["O", 0.7214, 0.4995, 0.387], ["O", 0.0252, 0.7819, 0.9429], ["O", 0.9089, 0.934, 0.8098], ["Ga", 0.1808, 0.0255, 0.5335], ["O", 0.4108, 0.5596, 0.9123], ["Ga", 0.2959, 0.3534, 0.7077], ["O", 0.3332, 0.201, 0.0466], ["Ga", 0.8515, 0.1032, 0.2938], ["N", 0.2723, 0.5137, 0.7071], ["O", 0.8725, 0.3262, 0.0007], ["O", 0.6842, 0.5751, 0.8604], ["Ge", 0.6571, 0.8355, 0.8432], ["N", 0.7823, 0.5451, 0.6182], ["Ga", 0.6267, 0.8221, 0.5691], ["O", 0.5756, 0.1777, 0.0685], ["Ga", 0.6276, 0.5033, 0.2437], ["Ga", 0.2509, 0.6392, 0.4214], ["Ga", 0.5811, 0.2145, 0.9044], ["Ga", 0.6056, 0.2065, 0.221], ["Ge", 0.744, 0.6078, 0.4871], ["O", 0.2634, 0.9476, 0.9646], ["Ge", 0.1665, 0.1955, 0.3588], ["Ga", 0.965, 0.2744, 0.1037], ["O", 0.0993, 0.0903, 0.427], ["Ga", 0.3637, 0.8814, 0.4982], ["Ge", 0.5504, 0.2444, 0.6065], ["O", 0.8258, 0.2908, 0.3705], ["Ga", 0.0913, 0.3978, 0.519], ["O", 0.1711, 0.295, 0.6298], ["O", 0.843, 0.9243, 0.3036], ["Ga", 0.5442, 0.4896, 0.842], ["O", 0.5907, 0.1785, 0.7348], ["N", 0.764, 0.7923, 0.9417], ["O", 0.2964, 0.2493, 0.4041], ["O", 0.0969, 0.698, 0.4368], ["Ge", 0.7609, 0.6287, 0.7403], ["Ga", 0.6855, 0.9326, 0.3077], ["N", 0.4843, 0.8714, 0.5952], ["O", 0.194, 0.1478, 0.2229], ["O", 0.5504, 0.3597, 0.9095], ["O", 0.1097, 0.7136, 0.6826], ["Ge", 0.9013, 0.8027, 0.8712], ["Ga", 0.0758, 0.7937, 0.5606], ["N", 0.9499, 0.883, 0.5602], ["O", 0.1861, 0.5928, 0.0311], ["O", 0.6967, 0.0868, 0.261], ["N", 0.0982, 0.3296, 0.3663], ["O", 0.4605, 0.0882, 0.9276], ["O", 0.8534, 0.6936, 0.4323], ["O", 0.4073, 0.9771, 0.137], ["Ga", 0.2468, 0.6759, 0.1486], ["Ge", 0.3065, 0.8824, 0.0887], ["O", 0.7482, 0.1818, 0.883], ["O", 0.0801, 0.0775, 0.6518], ["O", 0.9027, 0.5911, 0.0083], ["N", 0.6884, 0.2969, 0.5493], ["O", 0.3448, 0.9635, 0.7495], ["N", 0.5097, 0.8065, 0.857], ["Ge", 0.2343, 0.2554, 0.135], ["Ge", 0.442, 0.1109, 0.0905], ["Ga", 0.8841, 0.4283, 0.6483], ["Ge", 0.8602, 0.9401, 0.4547], ["N", 0.9522, 0.2996, 0.5782], ["Ge", 0.8668, 0.2802, 0.8655], ["O", 0.2378, 0.5885, 0.2755], ["Ga", 0.149, 0.2476, 0.8956], ["O", 0.3946, 0.5907, 0.5094], ["O", 0.9541, 0.406, 0.1886], ["N", 0.5124, 0.6047, 0.2752], ["O", 0.8418, 0.1077, 0.6708], ["O", 0.3676, 0.7582, 0.3975], ["O", 0.6551, 0.9618, 0.775], ["O", 0.4332, 0.3214, 0.6514], ["Ge", 0.9748, 0.6316, 0.3776], ["O", 0.2085, 0.8762, 0.5477], ["Ga", 0.4071, 0.1451, 0.396], ["Ga", 0.8285, 0.2031, 0.537], ["Ga", 0.892, 0.5396, 0.1502], ["Ge", 0.3285, 0.0411, 0.8711], ["O", 0.2538, 0.3609, 0.8652], ["N", 0.6177, 0.6874, 0.4904], ["O", 0.5876, 0.6747, 0.0477], ["Ga", 0.7203, 0.0926, 0.7591], ["Ge", 0.4932, 0.66, 0.4129], ["N", 0.6136, 0.3485, 0.2802], ["Ga", 0.0459, 0.6353, 0.9654], ["O", 0.7097, 0.911, 0.4725], ["O", 0.4615, 0.1511, 0.2474], ["Ga", 0.9509, 0.3661, 0.3353], ["O", 0.2763, 0.382, 0.1876], ["O", 0.5209, 0.5469, 0.7026], ["O", 0.1063, 0.5469, 0.8513], ["Ga", 0.7353, 0.6428, 0.0023], ["Ge", 0.3911, 0.595, 0.6613], ["O", 0.2366, 0.1433, 0.8286], ["Ga", 0.4604, 0.7, 0.9595], ["O", 0.3453, 0.7248, 0.7127], ["N", 0.865, 0.0878, 0.4454], ["Ge", 0.1304, 0.5758, 0.7089], ["O", 0.5775, 0.8473, 0.2589], ["O", 0.9767, 0.6359, 0.2346], ["Ge", 0.0444, 0.2233, 0.6753], ["O", 0.1143, 0.2717, 0.0459], ["Ga", 0.5214, 0.7319, 0.1794], ["O", 0.964, 0.493, 0.4266], ["O", 0.7381, 0.5525, 0.1434], ["O", 0.1967, 0.8236, 0.1652], ["Ga", 0.9471, 0.9886, 0.6758], ["N", 0.3834, 0.7462, 0.09], ["O", 0.6915, 0.7596, 0.7065], ["Ga", 0.2183, 0.4322, 0.3174], ["Ga", 0.259, 0.5135, 0.9038], ["O", 0.9468, 0.1629, 0.1982], ["O", 0.2098, 0.491, 0.4632], ["O", 0.8207, 0.386, 0.7795], ["Ge", 0.6933, 0.3492, 0.4073], ["O", 0.3248, 0.0251, 0.4561], ["N", 0.0094, 0.2361, 0.8218], ["O", 0.5196, 0.1567, 0.4944], ["O", 0.0359, 0.4906, 0.6374], ["Ge", 0.4305, 0.8453, 0.7325]]}, "structure_after_r2scan": {"lattice_angstrom": [[11.595, -0.061, 0.242], [-0.061, 12.179, 0.187], [0.242, 0.187, 12.179]], "sites_fractional": [["O", 0.8985, 0.6799, 0.7774], ["O", 0.7154, 0.4975, 0.393], ["O", 0.0323, 0.7808, 0.9319], ["O", 0.9186, 0.932, 0.8025], ["Ga", 0.1813, 0.027, 0.5311], ["O", 0.4109, 0.5583, 0.9154], ["Ga", 0.2972, 0.3574, 0.7088], ["O", 0.3388, 0.2049, 0.0496], ["Ga", 0.8532, 0.1056, 0.2945], ["N", 0.2714, 0.5137, 0.7119], ["O", 0.8607, 0.3194, 0.0019], ["O", 0.6864, 0.5745, 0.8597], ["Ge", 0.6586, 0.8337, 0.8366], ["N", 0.7845, 0.5456, 0.6194], ["Ga", 0.6265, 0.8165, 0.5687], ["O", 0.5773, 0.1811, 0.0717], ["Ga", 0.623, 0.5011, 0.2522], ["Ga", 0.2511, 0.638, 0.4195], ["Ga", 0.5764, 0.2136, 0.9089], ["Ga", 0.6084, 0.2092, 0.2202], ["Ge", 0.7433, 0.6028, 0.4887], ["O", 0.2631, 0.9457, 0.9706], ["Ge", 0.1682, 0.1991, 0.3594], ["Ga", 0.9603, 0.2842, 0.1031], ["O", 0.0992, 0.0903, 0.4263], ["Ga", 0.3612, 0.8773, 0.4998], ["Ge", 0.5512, 0.2436, 0.6095], ["O", 0.8304, 0.2938, 0.3746], ["Ga", 0.093, 0.3948, 0.5193], ["O", 0.1753, 0.2966, 0.6329], ["O", 0.8528, 0.9332, 0.3025], ["Ga", 0.5448, 0.4898, 0.8417], ["O", 0.5829, 0.1743, 0.7359], ["N", 0.7642, 0.7893, 0.9329], ["O", 0.3001, 0.2466, 0.4079], ["O", 0.0984, 0.7005, 0.4325], ["Ge", 0.7642, 0.6296, 0.7371], ["Ga", 0.689, 0.9309, 0.2996], ["N", 0.4784, 0.8609, 0.5978], ["O", 0.195, 0.157, 0.2248], ["O", 0.5457, 0.3558, 0.8997], ["O", 0.1134, 0.7045, 0.6669], ["Ge", 0.9071, 0.8017, 0.8622], ["Ga", 0.0684, 0.7911, 0.5555], ["N", 0.946, 0.8872, 0.5562], ["O", 0.1846, 0.5931, 0.0278], ["O", 0.6969, 0.0859, 0.2573], ["N", 0.1017, 0.332, 0.3681], ["O", 0.4657, 0.0854, 0.9355], ["O", 0.8542, 0.6917, 0.4284], ["O", 0.3978, 0.978, 0.146], ["Ga", 0.2375, 0.6733, 0.146], ["Ge", 0.3029, 0.8805, 0.0932], ["O", 0.7418, 0.1748, 0.8826], ["O", 0.0832, 0.0808, 0.6501], ["O", 0.8996, 0.5947, 0.0101], ["N", 0.6921, 0.3007, 0.5533], ["O", 0.3482, 0.9654, 0.7567], ["N", 0.5073, 0.8059, 0.8579], ["Ge", 0.2354, 0.2636, 0.1337], ["Ge", 0.4407, 0.1103, 0.0996], ["Ga", 0.8756, 0.4208, 0.6484], ["Ge", 0.8569, 0.9444, 0.4523], ["N", 0.9545, 0.2983, 0.581], ["Ge", 0.8622, 0.2758, 0.8687], ["O", 0.2355, 0.5897, 0.2753], ["Ga", 0.15, 0.2454, 0.898], ["O", 0.3893, 0.6026, 0.5175], ["O", 0.9551, 0.4128, 0.1842], ["N", 0.5082, 0.6044, 0.2825], ["O", 0.8431, 0.1097, 0.6698], ["O", 0.369, 0.7622, 0.3957], ["O", 0.6625, 0.9559, 0.7615], ["O", 0.4366, 0.328, 0.6474], ["Ge", 0.979, 0.6322, 0.372], ["O", 0.2026, 0.8784, 0.5494], ["Ga", 0.4131, 0.1451, 0.4008], ["Ga", 0.8322, 0.2038, 0.5344], ["Ga", 0.8913, 0.5467, 0.1536], ["Ge", 0.3327, 0.0393, 0.8768], ["O", 0.2548, 0.3605, 0.8642], ["N", 0.6176, 0.6856, 0.4927], ["O", 0.5854, 0.6674, 0.0472], ["Ga", 0.7148, 0.0926, 0.7592], ["Ge", 0.4937, 0.665, 0.4146], ["N", 0.6142, 0.3458, 0.2853], ["Ga", 0.0479, 0.6374, 0.9616], ["O", 0.704, 0.9061, 0.4631], ["O", 0.4615, 0.1476, 0.2508], ["Ga", 0.956, 0.3724, 0.33], ["O", 0.2789, 0.3872, 0.1842], ["O", 0.5232, 0.5516, 0.7047], ["O", 0.1002, 0.5461, 0.8511], ["Ga", 0.7365, 0.6412, 0.9982], ["Ge", 0.3912, 0.6016, 0.6659], ["O", 0.2422, 0.143, 0.8368], ["Ga", 0.4578, 0.697, 0.9614], ["O", 0.3393, 0.721, 0.7302], ["N", 0.8567, 0.0897, 0.4447], ["Ge", 0.1242, 0.5707, 0.7076], ["O", 0.5891, 0.8382, 0.249], ["O", 0.9825, 0.6386, 0.2304], ["Ge", 0.045, 0.2224, 0.6791], ["O", 0.1154, 0.2789, 0.0448], ["Ga", 0.5212, 0.7263, 0.1785], ["O", 0.9663, 0.4948, 0.4206], ["O", 0.7345, 0.5537, 0.1498], ["O", 0.1842, 0.8171, 0.1641], ["Ga", 0.9457, 0.9903, 0.668], ["N", 0.3821, 0.747, 0.0921], ["O", 0.6938, 0.7576, 0.7026], ["Ga", 0.2235, 0.4359, 0.3155], ["Ga", 0.2572, 0.5117, 0.8967], ["O", 0.9509, 0.177, 0.2033], ["O", 0.2155, 0.489, 0.4604], ["O", 0.8146, 0.3797, 0.7828], ["Ge", 0.6928, 0.3475, 0.4105], ["O", 0.3315, 0.0225, 0.4587], ["N", 0.0092, 0.2335, 0.8246], ["O", 0.5245, 0.1608, 0.4977], ["O", 0.0335, 0.485, 0.6374], ["Ge", 0.4247, 0.843, 0.7377]]}, "run_times": ["r²SCAN and HSE06 on the channel's crystal in our DFT code (4 atoms): 11 s on 16 vCPUs (Intel Xeon).", "melt, quench and vibrations of the glass with PET-MAD, 6 runs (122 atoms): 2,228 to 2,553 s each on 4 vCPUs (AMD EPYC).", "r²SCAN relaxation of the glass in our DFT code, 6 runs (122 atoms): 348 to 610 s each on 16 vCPUs (Intel Xeon).", "levels of the glass in our DFT code, once with HSE06 and twice with dielectric-dependent PBE0, 6 runs (122 atoms): 679 to 1,600 s each on 16 vCPUs (Intel Xeon).", "melt and quench of the insulator on the channel with PET-MAD, 10 runs (304 atoms): 1,216 to 1,947 s each on 16 vCPUs (AMD EPYC).", "r²SCAN relaxation of the stack in our DFT code, 10 runs (394 atoms): 496 to 2,121 s each on 16 vCPUs (Intel Xeon)."]}